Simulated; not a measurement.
{"formula": "ZnFeSnF6", "space_group": "C2", "property": "relaxed structure and formation energy", "method": {"name": "r²SCAN+U (U = 2.5 eV on Fe)", "program": "dft", "known_error": "On oxides and halides with a U in our tests, it missed measured formation enthalpies by 0.03 eV per atom and volumes by 1% on average. Its competing phases and elements may have used one too. Put on one zero, their energies agreed within 0.13 meV per atom in nine of ten, but about one magnetic run in fifty ended in another state."}, "notes": ["A learned potential took the relaxation's first steps, and DFT finished it. No distortion of lower symmetry was looked for, except any that an order of spins or orbitals brings, so the crystal may be unstable against one.", "The values with spin–orbit coupling rest on a further run, with no atom moved and the spins started along c. All the others leave it out.", "The hull is built from a list of measured and predicted phases of these elements, in the same method. Most of those were relaxed by a learned potential and then loosely by DFT, which in a few left the potential's cell as it was.", "The energies of the metals with a U, and of O₂, F₂ and Cl₂, each have a shift that is fitted to measured formation enthalpies.", "In our tests on fluorides of Cr and Co, the method favoured the metal's higher valence by about 0.2 eV per metal atom, which bears on the energy above the hull.", "A label such as F1 counts that element's sites, in the structure's order.", "Through its 6 F, Zn shares edges with 3 Fe, and corners with 6 Sn. Through its 6 F, Fe shares edges with 3 Zn, and corners with 6 Sn. Through its 6 F, Sn shares corners with 6 Zn and 6 Fe.", "The formation energy is relative to hcp Zn, Fe's fitted energy, grey Sn and F₂'s fitted energy.", "Our list of phases has no other structure of this formula, so none was compared.", "In our tests on five chlorides and bromides, the gap in r²SCAN with a U was up to 1.5 eV too narrow. We have tested no fluoride, whose gap may be several eV too narrow.", "r²SCAN+U can choose the wrong magnetic order, or give one to a crystal that really has none."], "caution": "Some of these results are doubtful; see the notes after them.", "structure": {"cell": {"a": 5.347, "b": 9.553, "c": 5.071, "beta": 90.33}, "sites": [["Zn", "2a", 0, 0, 0], ["Fe", "2a", 0, 0.6714, 0], ["Sn", "2b", 0, 0.3464, 0.5], ["F", "4c", 0.1396, 0.8428, 0.7823], ["F", "4c", 0.1766, 0.5092, 0.7669], ["F", "4c", 0.1854, 0.1474, 0.7973]], "relaxed_in": "r²SCAN+U (U = 2.5 eV on Fe)", "before_relaxation": {"source": "a calculated one from the Alexandria database", "space_group": "C2", "cell": {"a": 5.447, "b": 9.6, "c": 5.138, "beta": 90.23}, "sites": [["Zn", "2a", 0, 0, 0], ["Fe", "2a", 0, 0.67, 0], ["Sn", "2b", 0, 0.3412, 0.5], ["F", "4c", 0.1419, 0.8397, 0.781], ["F", "4c", 0.1797, 0.5102, 0.7738], ["F", "4c", 0.1828, 0.1524, 0.7921]]}}, "values": {"formation_energy_eV_per_atom": -2.461, "energy_above_hull_meV_per_atom": 60, "band_gap_eV": 2.78, "gap_is_direct": false, "least_direct_gap_eV": 2.96, "density_g_per_cm3": 4.54, "volume_Å3_per_atom": 14.39, "magnetic_order": "ferromagnetic", "kind_of_order_is_decided_in_this_method": false, "net_moment_μB_per_formula_unit": 4.0, "formation_energy_with_spin_orbit_eV_per_atom": -2.456, "band_gap_with_spin_orbit_eV": 2.76, "dimensions_of_bonding": 3, "is_polar": true, "nearest_neighbours_Å": {"Fe–F": 1.98, "Zn–F": 2.01, "Sn–F": 2.26}, "neighbours": {"Zn": "6 F (4 at 2.01 and 2 at 2.09 Å) [ZnF₆ octahedron, angles 81 to 95°]", "Fe": "6 F (2 at 1.98, 2 at 2.11 and 2 at 2.17 Å) [FeF₆ octahedron, angles 78 to 97°]", "Sn": "6 F (2 at 2.26, 2 at 2.41 and 2 at 2.62 Å) [SnF₆ octahedron, uneven bonds, angles 87 to 93°]", "F1": "1 Zn at 2.01 Å, 1 Fe at 2.11 Å (Zn–F–Fe 99°) and 1 Sn at 2.41 Å", "F2": "1 Zn at 2.09 Å, 1 Fe at 2.17 Å and 1 Sn at 2.26 Å", "F3": "1 Fe at 1.98 Å, 1 Zn at 2.01 Å (Fe–F–Zn 104°) and 1 Sn at 2.62 Å"}, "shortest_distances_of_other_pairs_Å": {"Zn–Fe": 3.14, "Zn–Sn": 3.96}, "lowest_mixture_of_other_formulas": [{"formula": "FeF2", "space_group": "P4_2/mnm", "share_of_atoms": 0.333, "formation_energy_eV_per_atom": -2.537, "structure_is_from": "the Materials Project"}, {"formula": "ZnF2", "space_group": "P4_2/mnm", "share_of_atoms": 0.333, "formation_energy_eV_per_atom": -2.605, "structure_is_from": "the Materials Project"}, {"formula": "SnF2", "space_group": "Pbcn", "share_of_atoms": 0.333, "formation_energy_eV_per_atom": -2.42, "structure_is_from": "our own calculations"}], "energy_above_that_mixture_meV_per_atom": 60}, "notes_on_the_results": {"notes": ["Another state ties with parallel spins, which are shown by convention.", "The lowest orders that were compared lie within 1 meV per magnetic atom of each other, so in this method the crystal would order only below about 10 K, if at all, unless other pairs of spins couple more strongly.", "The SnF₂ in the mixture lies 4 meV per atom below a measured form, which is in space group C2/c (COD 1523455).", "The magnetic order is undecided, since the lowest states are too close to rank with confidence.", "The gap depends on the order: in r²SCAN+U and on the same k-points, another state, with opposed spins and no net moment, has a gap that is 0.09 eV wider.", "Occupations of the d shells' natural orbitals, out of 1 for each spin, with U = 2.5 eV on Fe: Fe, majority 1.00 × 4, 0.99 and minority 0.99, 0.10, 0.06, 0.03 × 2.", "The electrons with a U may settle in several states, and this is the lowest that a search found in this cell.", "The band gap runs from the top of the valence bands at the zone-boundary point k = (0, 1, 0) in the minority spin to the bottom of the conduction bands at the zone-boundary point k = (0, 0, 0.5) in the other. The least direct gap within one spin lies at the zone-boundary point k = (0, 0, 0.5). Here k is in the reciprocal axes of the conventional cell."]}, "run_times": {"relaxation_and_ground_state": ["The learned potential PET-OMat, first guess at the structure, which DFT may not use (9 atoms): 10 s on 4 vCPUs (AMD EPYC).", "r²SCAN+U single point, 14 runs: from 9 s (9 atoms, 72 k-points, light settings) to 24 s (18 atoms, 48 k-points, spin-polarised, light settings) on 4 vCPUs (AMD EPYC), summing to 4.0 min.", "r²SCAN+U single point, 2 runs (18 atoms, spin-polarised, light settings): 11 s (40 k-points) and 18 s (54 k-points) on 16 vCPUs (AMD EPYC).", "r²SCAN+U search for the lowest filling of the orbitals, 2 runs (9 atoms, 3×3×3 k-mesh, spin-polarised, light settings): 14 to 39 s each on 4 vCPUs (AMD EPYC).", "r²SCAN+U relaxation, 4 runs (spin-polarised): from 19 s (9 atoms, 72 k-points, 9 steps) to 28 s (18 atoms, 160 k-points, 2 steps) on 16 vCPUs (AMD EPYC), summing to 91 s.", "r²SCAN+U single point with band energies, 3 runs (9 atoms, 320 k-points, spin-polarised): from 19 s (bands at 21 k-points) to 25 s (bands at 151 k-points) on 16 vCPUs (AMD EPYC), summing to 63 s.", "r²SCAN+U single point with band energies (9 atoms, 48 k-points, bands at 18 k-points, spin-polarised): 19 s on 4 vCPUs (AMD EPYC).", "r²SCAN+U+SOC single point with band energies (9 atoms, 48 k-points, bands at 18 k-points): 44 s on 16 vCPUs (AMD EPYC).", "Together these used 82 vCPU-minutes."]}}